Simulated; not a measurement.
{"material": "amorphous Ta₇₆Ba₂₄ oxide", "family": "optical oxide films and glasses", "design": {"base": "Ta", "second": "Ba", "second_percent": 24, "third": null, "third_percent": 0, "fourth": null, "fourth_percent": 0}, "nominal_atomic_percent": {"Ba": 7.64, "O": 68.15, "Ta": 24.2}, "method": "One cell of this glass, which learned potentials quenched from the melt and DFT then relaxed. One cell's values scatter about the glass's. Springs kept the hot anions from pairing. So fast a quench leaves more disorder than a real glass has, and the composition may really crystallise or unmix. VASP then calculated the cells in r²SCAN+rVV10 at one k-point, without spin. A cell counts as relaxed if no force is over 0.15 eV/Å. A learned potential proposes how the ions follow a strain or a field, and directions in which it slides are pinned. That can leave one cell's modulus a fifth too high. The moduli are Voigt's averages, an upper bound. Neighbours are counted within 1.32 times the cation's usual distance to its three nearest anions, and their means are over the cations. The mean bond length averages each kind of bond's median. The formation energy is from the elements' crystals and molecules, whose runs had their own cutoff and k-meshes, with no correction. The electrons' responses are plain r²SCAN's. The spectrum is of independent electrons on a finer mesh, with the empty bands raised by HSE06's shift. Tauc's line is fitted where α is 30,000 to 200,000 per cm, and no gap is given where it ends well below the cells' lowest transitions. The index is at 633 nm, from ε∞ in a finite field, with that spectrum's dispersion.", "check_against_measurements": {"summary": "Against measurements on dense films and bulk glasses of oxides and oxynitrides, this method's mean error, and its root-mean-square error in a change, were: density 1% low and 5% (45 cases); Young's modulus 18% low and 21% (29 cases); index 1% high and 3% (34 cases); dielectric constant κ 3% low and 37% (76 cases); Tauc gap 13% low and 23% (31 cases, and 1 with no value). Over amorphous materials of all sorts, they were 1% high and 2% for 50 bond lengths, and 1% high and 13% for 53 coordination numbers. No formation energy or thermal conductivity was compared.", "properties": {"density": {"bar": "met", "least_change_taken_as_resolved": "12%"}, "Young's modulus": {"bar": "missed, with an error in a change of 21% (23% among films), against a bar of 11% and 64% for predicting no change", "least_change_taken_as_resolved": "26%"}, "refractive index": {"bar": "missed, with an error in a change of 4.1% among films, against a bar of 3.5% and 19% for predicting no change", "least_change_taken_as_resolved": "7%"}, "dielectric constant κ": {"bar": "missed, with an error in a change of 37% (45% among films), against a bar of 15% and 90% for predicting no change", "least_change_taken_as_resolved": "57%"}, "Tauc gap": {"bar": "missed, with an error in a change of 23%, against a bar of 9% and 39% for predicting no change", "least_change_taken_as_resolved": "26%"}, "mean bond length": {"bar": "missed, with an error in a change of 2.7% among films, against a bar of 2% and 22% for predicting no change", "least_change_taken_as_resolved": "4%"}, "mean coordination number": {"bar": "missed, with an error in a change of 13% (15% among films), against a bar of 10% and 69% for predicting no change", "least_change_taken_as_resolved": "17%"}}}, "atoms_in_the_cell": {"Ba": 8, "O": 68, "Ta": 24}, "density_g_per_cm3": 6.741, "youngs_modulus_gpa": 61.301, "mean_coordination": 6.062, "mean_bond_length_angstrom": 2.214, "formation_energy_ev_per_atom": -3.134, "static_dielectric_constant": 13.922, "refractive_index": 1.945, "tauc_gap_ev": 4.95, "bulk_modulus_gpa": 53.726, "shear_modulus_gpa": 23.4, "electronic_dielectric_constant": 3.654, "hse06_gap_between_levels_at_gamma_ev": 4.985, "failures": [], "structure_from_the_learned_potential": {"cubic_cell_side_angstrom": 11.725, "positions_angstrom": {"Ba": [[10.284, 1.835, 10.902], [7.158, 6.2, 5.635], [2.695, 7.978, 6.848], [5.849, 0.305, 0.23], [3.165, 2.788, 1.971], [4.603, 4.542, 8.858], [7.082, 10.391, 5.095], [3.487, 8.095, 11.103]], "O": [[10.607, 4.744, 4.528], [5.865, 8.863, 0.834], [5.915, 0.491, 6.831], [10.694, 6.321, 1.285], [10.304, 0.686, 5.088], [1.763, 10.818, 4.486], [4.121, 2.867, 6.766], [7.556, 8.94, 10.54], [0.177, 4.985, 8.234], [9.899, 3.98, 1.179], [1.307, 4.354, 5.888], [1.012, 8.936, 10.913], [10.359, 9.682, 9.616], [3.126, 2.186, 4.606], [2.406, 6.527, 9.055], [8.819, 4.173, 10.25], [3.907, 6.641, 2.085], [11.471, 2.279, 3.042], [2.331, 3.995, 10.158], [5.62, 6.584, 10.649], [4.944, 9.388, 6.529], [1.639, 6.282, 11.644], [8.872, 8.303, 5.116], [6.724, 2.678, 8.528], [3.979, 5.487, 6.422], [8.454, 0.443, 6.767], [11.349, 0.438, 8.688], [9.009, 8.311, 7.892], [0.923, 4.818, 2.564], [10.036, 0.484, 1.488], [1.955, 0.06, 9.889], [1.953, 2.115, 8.427], [1.322, 7.67, 2.023], [1.499, 10.748, 1.907], [2.114, 6.995, 4.578], [11.423, 4.192, 10.736], [3.469, 0.02, 7.172], [4.364, 11.424, 4.518], [5.932, 2.003, 4.687], [7.033, 10.164, 7.948], [3.95, 9.239, 2.65], [6.697, 6.643, 1.631], [7.943, 0.632, 3.372], [10.859, 10.854, 3.363], [1.241, 10.086, 8.144], [0.096, 8.903, 5.325], [9.05, 2.883, 3.311], [9.236, 4.585, 7.048], [1.255, 2.056, 0.159], [3.862, 0.314, 1.903], [4.07, 9.561, 9.147], [8.421, 11.587, 9.607], [10.405, 10.414, 6.643], [3.334, 4.699, 3.758], [4.017, 1.994, 11.082], [5.784, 0.202, 9.338], [10.935, 2.722, 6.686], [6.12, 8.071, 4.036], [10.89, 6.643, 6.457], [6.807, 4.469, 3.837], [10.828, 9.09, 1.047], [11.588, 11.402, 11.374], [11.176, 6.656, 10.52], [6.961, 5.31, 8.19], [8.545, 6.507, 11.244], [9.123, 2.072, 8.42], [6.178, 2.508, 1.759], [0.622, 0.476, 6.365]], "Ta": [[2.238, 6.241, 3.0], [9.746, 1.063, 3.303], [0.358, 10.323, 9.834], [2.323, 2.023, 10.437], [5.375, 7.819, 2.414], [7.293, 0.843, 8.288], [1.736, 0.351, 7.903], [0.21, 7.502, 0.502], [3.117, 4.105, 5.554], [8.188, 3.995, 8.496], [11.171, 4.683, 6.512], [6.933, 7.36, 11.599], [7.039, 2.756, 3.337], [11.447, 10.776, 1.429], [4.481, 1.301, 5.643], [10.027, 5.256, 11.444], [3.172, 10.838, 3.098], [8.465, 9.672, 9.14], [11.715, 10.763, 5.105], [10.174, 8.386, 6.341], [10.933, 4.023, 2.845], [1.129, 5.447, 9.88], [5.006, 10.54, 7.948], [10.299, 1.021, 7.13]]}}, "structure_relaxed_by_dft": {"cubic_cell_side_angstrom": 11.716, "positions_angstrom": {"Ba": [[10.284, 1.807, 10.874], [7.153, 6.229, 5.644], [2.695, 7.945, 6.872], [5.817, 0.3, 0.23], [3.217, 2.854, 1.956], [4.604, 4.542, 8.887], [7.085, 10.399, 5.053], [3.45, 8.07, 11.116]], "O": [[10.632, 4.799, 4.511], [5.861, 8.854, 0.814], [5.909, 0.482, 6.82], [10.743, 6.124, 1.4], [10.35, 0.738, 5.065], [1.78, 10.886, 4.464], [4.128, 2.851, 6.774], [7.558, 8.928, 10.517], [0.102, 4.976, 8.268], [9.72, 3.909, 1.154], [1.322, 4.38, 5.926], [0.976, 8.882, 10.95], [10.365, 9.627, 9.58], [3.135, 2.206, 4.6], [2.37, 6.513, 9.07], [8.805, 4.159, 10.198], [3.897, 6.632, 2.072], [11.417, 2.385, 2.931], [2.304, 3.977, 10.151], [5.589, 6.578, 10.616], [4.954, 9.353, 6.55], [1.612, 6.252, 11.661], [8.905, 8.294, 5.058], [6.718, 2.677, 8.469], [3.996, 5.488, 6.453], [8.464, 0.442, 6.726], [11.348, 0.407, 8.674], [8.988, 8.303, 7.836], [0.972, 4.799, 2.599], [10.036, 0.479, 1.47], [1.961, 0.045, 9.904], [1.936, 2.092, 8.441], [1.317, 7.645, 2.041], [1.472, 10.708, 1.893], [2.111, 7.005, 4.605], [11.411, 4.158, 10.787], [3.473, 0.015, 7.153], [4.38, 11.408, 4.484], [5.95, 1.987, 4.69], [7.043, 10.18, 7.92], [3.955, 9.248, 2.603], [6.665, 6.623, 1.617], [7.975, 0.712, 3.356], [10.85, 10.886, 3.351], [1.275, 10.052, 8.157], [0.13, 8.93, 5.312], [9.045, 2.963, 3.377], [9.21, 4.572, 6.975], [1.26, 2.033, 0.181], [3.826, 0.35, 1.882], [4.066, 9.59, 9.177], [8.459, 11.571, 9.568], [10.398, 10.431, 6.615], [3.387, 4.723, 3.794], [4.032, 2.017, 11.08], [5.812, 0.196, 9.334], [10.959, 2.729, 6.678], [6.105, 8.075, 4.038], [10.924, 6.655, 6.46], [6.75, 4.472, 3.868], [10.76, 9.023, 1.098], [11.56, 11.359, 11.354], [11.123, 6.629, 10.585], [6.949, 5.32, 8.174], [8.545, 6.511, 11.296], [9.123, 2.07, 8.388], [6.181, 2.506, 1.746], [0.627, 0.477, 6.375]], "Ta": [[2.25, 6.223, 3.035], [9.797, 1.147, 3.277], [0.365, 10.274, 9.845], [2.326, 2.003, 10.445], [5.365, 7.808, 2.41], [7.311, 0.837, 8.257], [1.741, 0.322, 7.912], [0.161, 7.449, 0.564], [3.132, 4.1, 5.58], [8.173, 3.99, 8.44], [11.167, 4.68, 6.504], [6.904, 7.357, 11.571], [7.048, 2.771, 3.332], [11.405, 10.735, 1.424], [4.484, 1.285, 5.626], [9.958, 5.187, 11.452], [3.16, 10.843, 3.065], [8.473, 9.65, 9.11], [0.008, 10.792, 5.081], [10.19, 8.391, 6.306], [10.875, 4.162, 2.778], [1.095, 5.427, 9.903], [5.01, 10.538, 7.947], [10.308, 1.016, 7.113]]}}, "run_times": ["melt and quench on the learned potential PET-MAD-S 1.6 (with VASP's single points, to correct its pressure), 6 runs (98 to 100 atoms): 6,971 to 7,671 s each on 4 vCPUs (AMD EPYC).", "r²SCAN+rVV10 relaxation in VASP, 6 runs (98 to 100 atoms): 942 to 3,714 s each on 16 vCPUs (AMD EPYC).", "r²SCAN response to a field in VASP, 4 runs (98 to 100 atoms): 1,897 to 3,795 s each on 16 vCPUs (AMD EPYC, Intel Xeon).", "r²SCAN+rVV10 force constants in VASP, 4 runs (98 to 100 atoms): 698 to 1,055 s each on 16 vCPUs (AMD EPYC, Intel Xeon).", "r²SCAN+rVV10 elastic constants in VASP, 6 runs (98 to 100 atoms): 1,018 to 1,855 s each on 16 vCPUs (AMD EPYC, Intel Xeon).", "HSE06 levels in VASP, 4 runs (98 to 100 atoms): 293 to 529 s each on 16 vCPUs (AMD EPYC, Intel Xeon).", "r²SCAN optical spectrum in VASP, 4 runs (98 to 100 atoms): 660 to 1,357 s each on 16 vCPUs (AMD EPYC, Intel Xeon)."]}